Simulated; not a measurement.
{"formula": "La5Sn13", "space_group": "Immm", "property": "orbital make-up of the electronic states", "method": {"name": "r²SCAN, with Löwdin's projections of the states", "program": "our DFT code", "known_error": "In our tests on 61 crystals, our DFT code and VASP agreed within 0.05 eV on a centre and 1 point on a share nine times in ten, but another choice of orbitals often changes a share by 10 to 60% of itself, and typically moves a centre by 0.1 eV, or by 0.3 for an early metal's d and 0.7 for a metal's p."}, "notes": ["Our DFT code projects the states on free atoms' orbitals, made orthogonal by Löwdin's method, and our own script averages over energy, so counts and shares are approximate.", "A shell's centre is the mean energy of the middle 80% of its filled states, over all its element's atoms, and its marks are the means around their 10% and 90% points. Its count includes its share of the bonds, so a formally empty shell has one too.", "Energies are from the Fermi level, and states are counted down to −12 eV, or −17 for La 5d, Sn 5s and Sn 5p. A shell may have gaps between its marks, so its centre is a mean and needn't be a level. Weight in a distant band can pull a mark far out, and the centre too.", "Densities of states are of both spins, and are converged to about 5%, except beside narrow peaks and in dips. Those at the Fermi level are averaged over about 0.1 eV, so beside a steep edge they take in its tail.", "The rest of the states lies in shells that aren't named, such as most elements' outer s, or in no orbital, as between the atoms. Most metals' empty p shells aren't projected on, so their neighbours' counts and shares take in part of that weight.", "The d shell of La is wide enough to take in part of the neighbours' states, so its weight in the filled states and at the Fermi level can be too high.", "The f shell of La is empty in the free atom, so its count is mixed in from other states, and its weight in the filled states and at the Fermi level depends much on the projection.", "These states are calculated without spin–orbit coupling, which would split Sn 5p.", "The remaining notes are on the crystal's structure and ground state.", "r²SCAN puts grey tin, the reference for Sn, about 0.1 eV per atom too far below white tin, the metal (against the real difference in Mehl et al., arXiv:2010.07168). So a metal's formation energy can be about 0.1 eV too high for each Sn atom, as our fit to measured intermetallics also finds, with a wide scatter. That changes its energy above the hull only where elemental Sn is a competing phase."], "structure": {"cell": {"a": 4.462, "b": 4.557, "c": 51.933}, "sites": [["La", "2a", 0, 0, 0], ["La", "4i", 0, 0, 0.3991], ["La", "4j", 0.5, 0, 0.3261], ["Sn", "2c", 0.5, 0.5, 0], ["Sn", "4i", 0, 0, 0.1187], ["Sn", "4i", 0, 0, 0.222], ["Sn", "4i", 0, 0, 0.2772], ["Sn", "4j", 0.5, 0, 0.0514], ["Sn", "4j", 0.5, 0, 0.155], ["Sn", "4j", 0.5, 0, 0.4495]], "relaxed_in": "r²SCAN", "starting_structure": "a guess, made by putting other elements into another crystal's structure, and relaxing or resizing it with learned potentials"}, "values": {"filled_shells": {"La 5d": {"electrons_per_atom": 2.3, "centre_eV": -2.08, "lower_mark_eV": -6.9, "upper_mark_eV": -0.4}, "La 4f": {"electrons_per_atom": 0.1, "centre_eV": -1.37, "lower_mark_eV": -4.8, "upper_mark_eV": -0.2}, "Sn 5s": {"electrons_per_atom": 1.4, "centre_eV": -6.97, "lower_mark_eV": -9.1, "upper_mark_eV": -3.5}, "Sn 5p": {"electrons_per_atom": 2.5, "centre_eV": -2.26, "lower_mark_eV": -6.5, "upper_mark_eV": -0.7}}, "states_at_the_fermi_level_per_eV_per_atom": 0.38, "mean_states_per_eV_per_atom_in_ranges_from_the_fermi_level": {"−1.5 to 0 eV": 0.72, "−0.3 to 0 eV": 0.41, "0 to 0.3 eV": 0.35, "0 to 1.5 eV": 0.51}, "shares_at_the_fermi_level_percent": {"Sn 5p": 55, "La 5d": 32, "Sn 5s": 6, "La 4f": 6, "the rest": 2}, "states_at_the_fermi_level_per_eV_per_atom_of_its_element": {"La 5d": 0.43, "La 4f": 0.077, "Sn 5s": 0.03, "Sn 5p": 0.28}}, "ground_state": {"method": "r²SCAN", "program": "our DFT code", "energy_above_hull_meV_per_atom": 13, "magnetic_order": "none"}, "notes_on_the_results": {"notes": ["Within 1.5 eV of the Fermi level the density of states, per eV and atom and averaged over about 0.1 eV, is highest (1.12) at −1.25 eV. It stays above half of that from −2.33 to −0.58 eV, which reaches beyond those 1.5 eV. Within 1.5 eV of the Fermi level it is lowest (0.34) at +0.30 eV."]}, "run_times": {"this_property": ["Our DFT code, r²SCAN single point with density of states (18 atoms, 8×8×8 k-mesh, 15×15×15 k-mesh for the density of states): 3.7 min on 16 vCPUs (AMD EPYC)."]}}